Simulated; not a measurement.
{"material": "amorphous Si₈₂Y₁₈ oxide", "nominal_atomic_percent": {"O": 65.64, "Si": 28.18, "Y": 6.19}, "how_its_cells_were_made": "The learned potential PET-MAD-S 1.6 cooled 6 melts of about 99 atoms (starting temperature 4100 to 4400 K) at 90 to 96 K/ps, with its pressure corrected to DFT's, to 45% of their starting temperature, and then to 300 K in a few ps. VASP, in r²SCAN+rVV10 without spin, then relaxed each glass's atoms and volume at 0 K. Springs kept the hot anions from pairing. So fast a quench leaves more disorder than a real glass has, and the composition may really crystallise or unmix.", "cell": "Number 1 of 6. One cell's values scatter about the glass's.", "atoms_in_the_cell": {"O": 65, "Si": 28, "Y": 6}, "structure": {"method": "A learned potential's quench, last relaxed in r²SCAN+rVV10 by our DFT code.", "cubic_cell_side_angstrom": 11.206, "positions_angstrom": {"O": [[8.63, 5.46, 2.08], [8.46, 0.75, 2.48], [8.33, 0.91, 11.09], [4.47, 4.72, 5.96], [4.17, 1.4, 6.33], [5.61, 7.46, 1.05], [10.7, 4.18, 6.16], [0.16, 0.35, 9.49], [8.18, 8.14, 0.89], [6.55, 2.74, 10.5], [7.94, 5.31, 10.71], [1.29, 10.16, 2.37], [10.16, 9.66, 0.78], [8.69, 7.5, 3.93], [3.71, 9.0, 2.22], [5.33, 2.33, 1.65], [1.8, 7.5, 3.01], [8.92, 3.14, 1.12], [7.97, 1.41, 5.68], [4.76, 0.82, 3.79], [10.41, 4.83, 0.06], [4.45, 9.44, 11.01], [10.85, 2.76, 8.38], [1.91, 1.48, 7.85], [5.46, 4.81, 0.68], [2.1, 1.79, 1.37], [10.69, 5.41, 8.6], [5.69, 0.38, 10.56], [10.3, 0.23, 4.91], [2.8, 8.01, 9.31], [3.85, 3.25, 8.08], [8.65, 4.04, 7.93], [9.1, 3.3, 4.25], [4.48, 10.2, 5.7], [3.66, 5.83, 8.2], [1.15, 6.26, 10.36], [8.89, 10.42, 6.95], [7.2, 4.03, 5.84], [10.0, 7.32, 10.44], [8.01, 10.09, 4.64], [3.05, 0.4, 10.55], [4.38, 10.49, 8.51], [6.08, 4.73, 8.07], [2.34, 0.33, 4.78], [2.35, 3.21, 5.89], [1.66, 5.08, 1.88], [6.52, 9.69, 7.19], [3.99, 3.34, 3.75], [6.14, 9.94, 1.86], [10.5, 5.51, 3.91], [6.59, 2.7, 3.8], [4.02, 6.05, 2.59], [10.69, 1.28, 1.27], [8.06, 9.21, 9.2], [3.92, 2.96, 10.84], [4.3, 8.19, 7.17], [10.44, 7.29, 1.92], [2.37, 5.35, 4.44], [7.4, 0.65, 8.69], [0.33, 3.06, 3.66], [5.45, 7.4, 9.36], [1.44, 2.51, 10.25], [1.75, 8.51, 0.49], [3.46, 6.44, 0.1], [7.81, 6.42, 6.98]], "Si": [[3.03, 2.3, 7.05], [3.89, 0.37, 5.09], [9.77, 8.12, 0.68], [2.73, 1.93, 11.1], [8.81, 4.69, 0.66], [10.24, 4.09, 7.72], [7.03, 1.21, 10.18], [9.05, 1.5, 1.23], [4.54, 4.63, 7.59], [10.52, 4.0, 4.54], [4.88, 9.69, 7.16], [5.02, 9.01, 1.28], [4.4, 10.76, 10.1], [2.11, 8.81, 2.13], [9.53, 6.46, 3.01], [0.73, 1.72, 8.95], [2.29, 7.33, 10.68], [3.31, 4.16, 4.97], [7.75, 10.35, 8.16], [8.83, 0.04, 5.47], [7.72, 2.83, 4.92], [5.36, 3.23, 0.31], [10.83, 5.94, 10.11], [2.41, 5.99, 2.95], [4.1, 7.35, 8.55], [5.15, 2.3, 3.26], [4.66, 6.14, 1.12], [7.44, 4.86, 7.2]], "Y": [[0.62, 10.85, 0.23], [8.11, 9.84, 2.45], [0.52, 3.42, 1.41], [8.08, 8.23, 5.88], [7.33, 7.36, 10.21], [0.68, 0.76, 3.63]]}}, "density": {"method": "The volume that VASP's r²SCAN+rVV10 gave after the learned potential's quench.", "known_error": "It was 4% from the measured density (root mean square) in 45 oxide glasses and dense films.", "g_per_cm3": 2.78}, "thermal_conductivity": {"method": "Calculated by the harmonic theory of Allen and Feldman, in r²SCAN+rVV10 without spin, by our plane-wave PAW DFT code. That relaxed the cell's atoms again at its volume, to 0.003 eV/Å, and found its force constants by perturbation theory, at 500 eV and Γ. They were interpolated to 4×4×4 wavevectors, with the long-ranged forces of the Born charges. A mode's diffusivity sums its couplings to the others by the heat flux, and we gave that sum's delta function a Gaussian's standard deviation of 1.4 meV, which is four spacings of the lower half of the modes. The modes have Bose–Einstein statistics, and the structure is frozen at every temperature. Anharmonicity, the long free paths of sound waves, any electrons' heat and a film's interfaces are left out.", "known_error": "It usually reads low, and it failed its check on films. For about 55 bulk oxide glasses at room temperature, it gave a median 0.8 of the measured value, and 0.65 to 1.1 for eight in ten. About a quarter of those were measured as diffusivities, which we multiplied by our own heat capacities. For 19 oxide and nitride films the median was 0.8 too, but that range was 0.5 to 1.6, and it predicted the changes between one laboratory's films no better than assuming none. In–Zn and In–Ga–Zn oxides read 0.45 to 0.75, and no oxide of Hf or Zr could be checked. Other temperatures are nearly unchecked, and the cold values can be much lower still, as Si₃N₄'s was at 100 K.", "at_300_k_w_per_m_k": 0.744, "along_x_y_and_z_at_300_k_w_per_m_k": [0.668, 0.815, 0.748], "by_temperature_w_per_m_k": {"100 K": 0.398, "150 K": 0.531, "200 K": 0.623, "250 K": 0.691, "300 K": 0.744, "400 K": 0.818, "500 K": 0.866, "600 K": 0.898}}, "dielectric_response": {"method": "Perturbation theory in r²SCAN+rVV10 by our DFT code, on a shifted 2×2×2 mesh, with the ions' part from the harmonic modes at Γ. One soft mode can dominate that part in a cell.", "known_error": "These weren't themselves checked against measurements. In 356 oxide cells both constants were a median 2% above those of a method in VASP, whose static constant erred by about 25% against measured oxides. That one was 1.6 to 1.8 times too high for five of nine films with much La or Zr, and only 0.4 to 0.6 of the four highest measured constants, those of Nb₂O₅, SrTa₂O₆, LaLuO₃ and a bismuth borate.", "electronic_dielectric_constant": 2.45, "static_dielectric_constant": 5.99, "mean_born_charges_e": {"O": -1.73, "Si": 3.25, "Y": 3.55}}, "run_times": ["r²SCAN+rVV10 relaxation, perturbation theory with a field and Allen–Feldman sums in our DFT code (99 atoms): 296 s on 16 vCPUs (AMD EPYC)."]}